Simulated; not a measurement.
{"formula": "Sr2Cu2O5", "space_group": "Pbam", "property": "band gap", "method": {"name": "HSE06, without phonons or spin–orbit coupling, but for the values that name the coupling", "program": "dft", "known_error": "In our one test on a compound with trivalent Cu, Ag or Au, the mixed-valent AgO, HSE06's gap was a few tenths of an eV narrower than the measured one, though it often overstates other metals' gaps between d levels."}, "notes": ["If this gap lies between the filled and the empty d levels of Cu, HSE06 may overstate it, since in pyrite it sets such levels over 1 eV farther apart than GW does (Zhang and Jiang, 2021, Front. Chem. 9, 747972).", "HSE06's band edges were sought on its k-mesh, at points where the ground state's bands lie at or near their edges, and where its own levels pointed to a narrower gap. So a place that symmetry doesn't fix is usually taken from those bands, and is only rough.", "The change that spin–orbit coupling makes to the gap is from HSE06 made self-consistent with it.", "Coordinates of k are in the reciprocal axes of the conventional cell."], "caution": "The crystal's structure or ground state is in some doubt; see the notes after the results.", "structure": {"cell": {"a": 5.481, "b": 10.898, "c": 3.695}, "sites": [["Sr", "4g", 0.2169, 0.1348, 0], ["Cu", "4h", 0.2437, 0.3782, 0.5], ["O", "2b", 0, 0, 0.5], ["O", "4g", 0.2023, 0.4027, 0], ["O", "4h", 0.0104, 0.7321, 0.5]], "relaxed_in": "r²SCAN", "starting_structure": "a calculated one from the Materials Project"}, "values": {"band_gap_eV": 0.28, "gap_type": "indirect", "valence_top_at": "near k = (0, 0, 0.19)", "conduction_bottom_at": "Γ", "least_direct_gap_eV": 0.52, "least_direct_gap_at": "Γ", "band_gap_with_spin_orbit_eV": 0.28, "least_direct_gap_with_spin_orbit_eV": 0.53}, "ground_state": {"method": "r²SCAN", "program": "dft", "energy_above_hull_meV_per_atom": 55, "band_gap_eV": 0.0, "magnetic_order": "none"}, "notes_on_the_results": {"notes": ["In hindsight, the test on AgO probably shows no error of HSE06's.", "The remaining notes are on the crystal's structure and ground state.", "Learned potentials relaxed some other structures of this formula and put them higher, and DFT didn't calculate them, so one may still be lower.", "By the formula's charges, there are holes on its Cu or its anions, which r²SCAN may spread too far. So the real crystal may have moments or a gap, as most other salts with such holes do in our calculations."]}, "run_times": {"this_property": ["HSE06 single point with band energies, 4 runs (18 atoms): from 58 s (32 k-points, bands at 6 k-points) to 1.8 min (64 k-points, bands at 4 k-points) on 16 vCPUs (AMD EPYC), summing to 5.2 min.", "HSE06 single point, 2 runs (18 atoms): 34 s (32 k-points) and 89 s (64 k-points) on 16 vCPUs.", "r²SCAN+SOC single point with band energies (18 atoms, 150 k-points, with a search for the band edges): 5.5 min on 16 vCPUs (AMD EPYC).", "HSE06+SOC single point with band energies, 2 runs (18 atoms, 64 k-points): 10 min (bands at 4 k-points) and 11 min (bands at 2 k-points) on 32 vCPUs (AMD EPYC).", "Together these used 14 vCPU-hours."]}}